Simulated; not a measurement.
{"formula": "Ba2Fe3HP6O22", "space_group": "P-1", "property": "electric field gradients and quadrupole couplings", "method": {"name": "r²SCAN+U (U = 2.5 eV on Fe)", "program": "dft", "known_error": "In our tests on 74 crystals, none a known magnet or with a U, 83 quadrupole couplings lay typically 10% from the measured ones, but small ones can be far off, and in four salts with nearly degenerate d orbitals Fe's Mössbauer splittings were mostly 1.6 to 3 times too large."}, "notes": ["The gradients are for atoms at rest. Vzz is the tensor's principal value of largest size. A coupling is the size of eQVzz/h, for the isotope's tabulated quadrupole moment Q (Stone, IAEA, INDC(NDS)-0833, 2021). A site's number counts its element's sites in the structure's order.", "The gradients are those of the magnetic state, whose order, uneven filling of the orbitals or slight distortion can give a site a gradient or an asymmetry that the structure's symmetry forbids. Where it makes a site's atoms differ, the largest is given. An NQR line leaves out the hyperfine field of that order, which would split it.", "Our tests had no ²H. Where water or a CH₃, NH₃ or NH₄ group turns, a measured coupling is an average, and can be far smaller.", "The remaining notes are on the crystal's structure and ground state.", "In our tests on oxides, the gap in r²SCAN with a U missed measured ones by 0.5 eV on average, and was about as often too wide as too narrow.", "r²SCAN+U can choose the wrong magnetic order, or give one to a crystal that really has none."], "caution": "Some of these results are doubtful; see the notes after them.", "structure": {"cell": {"a": 4.866, "b": 7.919, "c": 11.316, "alpha": 89.01, "beta": 89.5, "gamma": 87.13}, "sites": [["Ba", "2i", 0.2665, 0.9962, 0.3245], ["Fe", "1a", 0, 0, 0], ["Fe", "2i", 0.276, 0.5065, 0.2949], ["H", "1h", 0.5, 0.5, 0.5], ["P", "2i", 0.1839, 0.7033, 0.5506], ["P", "2i", 0.238, 0.3018, 0.8439], ["P", "2i", 0.4759, 0.2416, 0.0766], ["O", "2i", 0.0235, 0.4368, 0.8098], ["O", "2i", 0.0801, 0.32, 0.3777], ["O", "2i", 0.1301, 0.1232, 0.8491], ["O", "2i", 0.1406, 0.6794, 0.417], ["O", "2i", 0.2287, 0.7967, 0.9589], ["O", "2i", 0.2732, 0.8831, 0.5702], ["O", "2i", 0.3118, 0.0822, 0.0927], ["O", "2i", 0.3272, 0.3524, 0.9741], ["O", "2i", 0.4067, 0.5631, 0.5871], ["O", "2i", 0.4552, 0.3418, 0.1889], ["O", "2i", 0.4944, 0.3007, 0.7651]], "relaxed_in": "r²SCAN+U (U = 2.5 eV on Fe)", "starting_structure": "a calculated one from the Materials Project"}, "values": {"sites": {"Ba": {"Vzz_1e21_V_per_m2": 8.85, "asymmetry": 0.49, "isotope": "137Ba", "quadrupole_coupling_size_MHz": 50.5, "highest_NQR_line_MHz": 26.3}, "Fe1": {"Vzz_1e21_V_per_m2": 3.88, "asymmetry": 0.87}, "Fe2": {"Vzz_1e21_V_per_m2": 0.48, "asymmetry": 0.92}, "H": {"Vzz_1e21_V_per_m2": -0.57, "asymmetry": 0.92, "isotope": "2H", "quadrupole_coupling_size_MHz": 0.039, "highest_NQR_line_MHz": 0.039}, "P1": {"Vzz_1e21_V_per_m2": 2.35, "asymmetry": 0.37}, "P2": {"Vzz_1e21_V_per_m2": 4.9, "asymmetry": 0.14}, "P3": {"Vzz_1e21_V_per_m2": 4.74, "asymmetry": 0.45}, "O1": {"Vzz_1e21_V_per_m2": 9.88, "asymmetry": 0.22, "Vzz_axis": "towards a neighbouring P", "isotope": "17O", "quadrupole_coupling_size_MHz": 6.11, "highest_NQR_line_MHz": 1.82}, "O2": {"Vzz_1e21_V_per_m2": 9.18, "asymmetry": 0.27, "Vzz_axis": "towards a neighbouring P", "isotope": "17O", "quadrupole_coupling_size_MHz": 5.68, "highest_NQR_line_MHz": 1.68}, "O3": {"Vzz_1e21_V_per_m2": 8.82, "asymmetry": 0.54, "Vzz_axis": "towards a neighbouring P", "isotope": "17O", "quadrupole_coupling_size_MHz": 5.46, "highest_NQR_line_MHz": 1.56}, "O4": {"Vzz_1e21_V_per_m2": 9.12, "asymmetry": 0.35, "Vzz_axis": "towards a neighbouring P", "isotope": "17O", "quadrupole_coupling_size_MHz": 5.65, "highest_NQR_line_MHz": 1.66}, "O5": {"Vzz_1e21_V_per_m2": 9.54, "asymmetry": 0.16, "Vzz_axis": "towards a neighbouring P", "isotope": "17O", "quadrupole_coupling_size_MHz": 5.9, "highest_NQR_line_MHz": 1.76}, "O6": {"Vzz_1e21_V_per_m2": 7.87, "asymmetry": 0.15, "Vzz_axis": "towards a neighbouring P", "isotope": "17O", "quadrupole_coupling_size_MHz": 4.87, "highest_NQR_line_MHz": 1.45}, "O7": {"Vzz_1e21_V_per_m2": 9.09, "asymmetry": 0.5, "Vzz_axis": "towards a neighbouring P", "isotope": "17O", "quadrupole_coupling_size_MHz": 5.63, "highest_NQR_line_MHz": 1.62}, "O8": {"Vzz_1e21_V_per_m2": 13.4, "asymmetry": 0.49, "Vzz_axis": "at 24° to its shortest bond (to P)", "isotope": "17O", "quadrupole_coupling_size_MHz": 8.32, "highest_NQR_line_MHz": 2.4}, "O9": {"Vzz_1e21_V_per_m2": 9.52, "asymmetry": 0.84, "Vzz_axis": "towards a neighbouring P", "isotope": "17O", "quadrupole_coupling_size_MHz": 5.89, "highest_NQR_line_MHz": 1.6}, "O10": {"Vzz_1e21_V_per_m2": 9.98, "asymmetry": 0.26, "Vzz_axis": "towards a neighbouring P", "isotope": "17O", "quadrupole_coupling_size_MHz": 6.18, "highest_NQR_line_MHz": 1.83}, "O11": {"Vzz_1e21_V_per_m2": 9.04, "asymmetry": 0.33, "Vzz_axis": "towards a neighbouring P", "isotope": "17O", "quadrupole_coupling_size_MHz": 5.6, "highest_NQR_line_MHz": 1.64}}}, "ground_state": {"method": "r²SCAN+U", "program": "dft", "energy_above_hull_meV_per_atom": 0, "magnetic_order": "antiferromagnetic"}, "notes_on_the_results": {"notes": ["By Löwdin's projections, O1's p orbital along the axis of Vzz holds 1.57 electrons, and the two across it 1.79 each on average; O10's p orbital along the axis of Vzz holds 1.57 electrons, and the two across it 1.79 each on average; O8's p orbital along the axis of Vzz holds 1.47 electrons, and the two across it 1.80 each on average. These counts move charge from anions to cations, so they compare only between sites with like neighbours, and to about 0.03 electron. In our tests such counts followed large changes of a gradient, but not always those of about 10%.", "Where the asymmetry is near 1, Vzz's sign and axis say little."]}, "run_times": {"this_property": ["r²SCAN+U single point with electric field gradients (68 atoms, 48 k-points, spin-polarised): 1.9 min on 16 vCPUs (AMD EPYC).", "r²SCAN+U single point (68 atoms, 48 k-points, spin-polarised): 3.2 min on 16 vCPUs (AMD EPYC).", "Together these used 82 vCPU-minutes."]}}